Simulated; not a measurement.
{"film": "amorphous Ga–Zn oxide (Ga:Zn = 5:1)", "defect": "one or two trapped holes", "series": "Trapped holes in amorphous Ga–Zn oxide (Ga:Zn = 5:1), from site to site", "method": "Plane-wave PAW DFT in our DFT code, at the one k-point (¼, ¼, ¼) and at the film's own fixed lattice. r²SCAN found the structures, with the middle of a smooth cutoff at 330 eV in the searches and then at 540 eV. HSE06, DD-PBE0 and HISS are single points at those structures, at 510 eV. DD-PBE0 has 1/ε∞ = 0.309 of exact exchange, by the film's calculated ε∞, and HISS is a double range-separated hybrid. An even number of electrons was relaxed without spin, and then tested for a lower magnetic state in r²SCAN, but not in the hybrids. \"HSE06, relaxed\" is no single point, but has each structure converged again in HSE06. At each charge DFT relaxed starting structures about the site. Where a first round of those gave a form of the wanted sort, with an even number of electrons, a learned potential proposed more. The lowest form of that sort was taken, which needn't be the lowest in the cell. Where hops were searched, it then settled, step by step, into any lower minimum that it reaches with its charge kept, either over less than 0.2 eV or, if that minimum is no hop away, by a way no higher than its lowest hop. The film wasn't annealed about it. No atom comes or goes, and charge 0 is the perfect film. At +2 two O are bonded, as a peroxide. The first starts lay within about 3.5 Å of the chosen O, and were followed wherever they relaxed to. At +1 one hole is trapped, within 4.2 Å of the chosen O, and may lie on other atoms. A single hole counts as trapped if two atoms have at least 0.45 of its spin in r²SCAN, by Hirshfeld's moments. r²SCAN tends to spread a hole, and to distort the film too little about it. It may find none where a hybrid would, and the hybrids' single points may bind one too weakly. That, or a missed form, would make the correlation energy U too low. So a hole was also relaxed in HSE06 directly, with the metals pushed back from one O near the defect, and the spin set there. It began from r²SCAN's lowest minimum, or from the form with no hole, and r²SCAN's starts may include its result. In \"HSE06, relaxed\", levels and comparisons between sites take the lower of the two forms, unless that hole went over 4.2 Å away. Where it's over 0.1 eV the lower, those comparisons leave out the other methods' values that involve this charge, as a film's means always do. They leave out those values in every method where HSE06's hole didn't stay at the defect, and r²SCAN's lies over 0.2 eV above one that spread or went elsewhere. A formation energy has the Fermi level at the same method's conduction edge and has Kumagai and Oba's correction for a charge's images. A level (q/q′) is the Fermi level at which those charges' lowest forms tie. Unless they say otherwise, levels are counted from the same method's conduction edge in the perfect cell, with its atoms at rest, so a positive one is in the band. The valence edge is that cell's highest filled level, and a level under it means that the holes would rather be in the band. Two charges' forms may lie at different places, and what is calculated from both then includes the energy of that move. The edges are from a 2×2×2 mesh through Γ. Electrons that spread over more than a quarter of the atoms are the band's, and give no value. Atoms' charges and spins, lengths and harmonic wavenumbers are r²SCAN's, the last with all but the defect's own atoms held. A free energy adds the ideal gases, those atoms' modes and an O₂'s spin states, less the chosen O's three modes for each O of the film that those atoms include or replace, and no other change in the film's vibrations or edges. To see whether the glass itself had relaxed, each of r²SCAN's forms was undone and relaxed, which can miss a gain. A form one hop away wasn't, and may include one. It's the end of a hop that was recorded, and others may end lower. In, Ga and Zn count as bonded to O, F or N within 2.65, 2.35 and 2.5 Å, and to Cl within 0.35 more. Two anions are bonded within 2.1 Å, or 2.3 with Cl. A metal's count of O leaves out an added O₂. Its bond to O is broken or made if it passes that length by 0.15 Å on both sides. Coordinates are in Å from the middle of the defect's anions, or from the O that has most of a lone hole, as are a form's distances to the chosen site and to other forms. The film's change leaves out any atom that is added or taken out, with its bonds.", "film's_making": "The film is modelled by 8 cubic, periodic and stoichiometric cells of 174 atoms, with no surface and no hydrogen of their own. A learned potential cooled each from a melt, at 10 K/ps from 1,900 to 700 K, at no pressure. r²SCAN relaxed the cells to zero pressure, though a cube keeps a shear stress of about 1 GPa, and aged them: it put a vacancy (neutral, and +2) or a proton at each O, or a hydride beside each metal atom, relaxed, undid that and relaxed again, and kept any form that was over 0.04 eV lower with no O–O or metal–metal bond. A wider search can still find lower ones. A sputtered or ALD film isn't made so, and its structure may differ.", "known_errors": "At 30 sites of ten such defects in three compositions, r²SCAN's search was repeated with up to twice the starts and other random shakes. Of their 55 forms, 51 kept their energy within 0.05 eV. The other four differed by 0.3 to 0.5 eV (20 to 35% of r²SCAN's mean gap), two each way, so a search can miss a lower form. In cells four times as large, relaxed again in r²SCAN at the lower cutoff and with no new search, 55 formation energies moved by 0.13 eV, and 39 levels by 0.12 (root mean squares; both about 9% of that gap). Those of charged added O, of two holes and of two trapped electrons moved by up to 0.5. One lone hole spread further there. At the same structures, 16 r²SCAN levels differed in VASP by 0.04 eV, and 47 formation energies by 0.08 (root mean squares; 3 and 6% of that gap). From each method's conduction edge, 27 two-electron levels of added O, and of N, F or Cl in an O's place, lay on average 0.60 eV higher in r²SCAN than in the RPA with G₀W₀'s edge, and 0.42 higher in HSE06 (20 and 14% of G₀W₀'s gap). DD-PBE0's and HISS's differed from the RPA's by 2 and 4% of it (root mean squares).", "lab_check": "No energy or level of this defect in an amorphous film was compared with a measurement, so those and their trends with composition are unchecked. We found no sound measured energy of a peroxide of In, Ga or Zn. In crystals, the enthalpies of making Li₂O₂, SrO₂ and BaO₂ from their metals' oxides and O₂ were compared with measured ones, at 298 K and with r²SCAN's harmonic modes. HSE06's were too high by 0.29 eV for each added O (a root mean square; 49% of their size), which misses our bar of 0.2 eV, DD-PBE0's by 49%, HISS's by 41% and r²SCAN's by 27%. HSE06's changes between metals were off by 17% of the measured changes, within our bar of 50%. In crystalline β-Ga₂O₃ a spin resonance is put down to a hole that traps itself on one O, though that is disputed. r²SCAN's search found none there, which is a miss. HSE06's direct relaxation was added after that, and so doesn't count, but traps one, with its level 0.14 eV (3% of the gap) over the valence edge. HSE06's gap of amorphous InGaZnO₄ is 21% under measured ones, and DD-PBE0's and HISS's are 8 to 9% over.", "cell": {"atoms": "Ga60 Zn12 O102", "side_Å": 12.77, "film's_density_g/cm³": 5.2}, "site": "cell 1, site 157, an O that was chosen for having the largest share of its cell's highest filled level in r²SCAN", "that_O_in_the_perfect_film": {"its_metals_(and_how_many_O_each_has)": "Ga at 1.86 Å (5 O), Zn at 1.96 Å (5 O), Zn at 1.97 Å (4 O), Ga at 2.14 Å (5 O)", "Bader_charge_e": -1.32, "electron's_potential_energy_over_the_mean_at_O_eV": 0.49, "atoms_within_3.5_Å_of_it_xyz": "O 0.00 0.00 0.00; Ga 1.73 0.41 0.54; Zn -1.33 0.42 -1.37; Zn 0.09 -1.91 -0.50; Ga -1.35 -0.61 1.54; O -2.56 -0.40 0.11; O -0.42 -2.22 1.41; O 1.01 2.17 1.18; O 2.40 -0.90 -0.74; O -1.32 -1.63 -1.91; O -1.30 2.36 -0.95; O 1.98 -0.37 2.17; O -0.58 0.38 2.89; Ga 0.23 3.01 -0.24"}, "cell's_gap_eV": {"r²SCAN": 2.16, "HSE06": 3.38, "DD-PBE0": 4.69, "HISS": 4.34, "HSE06, relaxed": 3.43}, "calculated_static_permittivity_in_the_correction": 11.0, "charges": [{"charge": "+2", "starting_structures": "45, of which 6 shared their charge with a band, or had no bond to hold it", "it_is": "a peroxide ion", "bonds": ["O–O at 1.487 Å"], "its_anions": [{"atom": "O", "its_metals_(and_how_many_O_each_has)": "Ga at 1.89 Å (5 O), Zn at 2.01 Å (4 O)", "Bader_charge_e": -0.71}, {"atom": "O", "its_metals_(and_how_many_O_each_has)": "Ga at 1.89 Å (4 O), Zn at 2.09 Å (4 O)", "Bader_charge_e": -0.7}], "from_the_chosen_site_Å": 2.09, "film's_change": {"furthest_move": "O by 1.39 Å", "move_over_0.5_Å": "1 O and 1 Ga", "bonds_broken": "2 Ga–O and 2 Zn–O"}, "atoms_within_3.5_Å_xyz": "O 0.64 -0.34 -0.15; O -0.64 0.34 0.15; Ga 0.06 1.35 1.60; Ga 1.94 0.81 -0.89; Zn -1.96 -1.26 0.47; Zn 0.91 -2.24 0.46; O 1.58 2.05 0.75; O -0.91 -2.79 0.18; O 0.21 0.28 3.02; O 1.68 0.09 -2.67; O -3.20 -0.85 -1.02; O -2.33 -1.16 2.31; O -1.12 2.70 1.91", "its_own_atoms'_wavenumbers_cm⁻¹": [880, 596, 519, 319, 241, 158], "formation_energy_eV": {"r²SCAN": 4.42, "HSE06": 4.85, "DD-PBE0": 5.98, "HISS": 5.75, "HSE06, relaxed": 4.87}, "of_which_the_images'_correction_in_r²SCAN_eV": 0.45}, {"charge": "+1", "starting_structures": "11, of which 10 spread the hole over many atoms", "atoms_with_at_least_0.1_of_the_hole's_spin": [{"atom": "O", "its_metals_(and_how_many_O_each_has)": "Ga at 1.88 Å (5 O), Zn at 1.98 Å (5 O), Zn at 1.98 Å (4 O)", "Bader_charge_e": -1.01, "spin": 0.49}, {"atom": "O", "its_metals_(and_how_many_O_each_has)": "Ga at 1.83 Å (5 O), Zn at 1.92 Å (4 O), Ga at 2.00 Å (5 O)", "Bader_charge_e": -1.12, "spin": 0.3, "from_the_first_Å": 2.31}], "from_the_chosen_site_Å": 0.79, "film's_change": {"furthest_move": "O by 0.80 Å", "move_over_0.5_Å": "1 O", "bonds_broken": "2 Ga–O"}, "atoms_within_3.5_Å_xyz": "O 0.00 0.00 0.00; Ga 1.35 0.49 1.21; Zn -1.75 0.47 -0.79; Zn -0.60 -1.87 0.27; O 2.13 -0.88 0.00; O 0.39 2.07 1.77; O -1.89 -1.58 -1.24; O -2.80 -0.02 0.85; O -1.72 2.42 -0.42; O -1.01 -1.89 2.14; Ga -0.20 3.06 0.36; O 1.52 -0.36 2.81; O 2.92 1.46 0.64; Ga -2.14 -0.42 2.52; O 0.80 1.25 -3.05; Ga 3.28 0.11 -1.04; O 0.46 -3.41 0.02", "formation_energy_eV": {"r²SCAN": 2.06, "HSE06": 2.57, "DD-PBE0": 3.16, "HISS": 3.09, "HSE06, relaxed": 2.56}, "of_which_the_images'_correction_in_r²SCAN_eV": 0.11, "the_hole_as_it_relaxed_in_HSE06_directly,_with_that_method's_lengths_and_spins": {"atoms_with_at_least_0.1_of_the_hole's_spin": [{"atom": "O", "its_metals_(and_how_many_O_each_has)": "Ga at 1.89 Å (5 O), Zn at 2.02 Å (4 O), Zn at 2.03 Å (5 O)", "spin": 0.63}, {"atom": "O", "its_metals_(and_how_many_O_each_has)": "Ga at 1.83 Å (5 O), Zn at 1.94 Å (4 O), Ga at 1.98 Å (5 O)", "spin": 0.25, "from_the_first_Å": 2.26}], "from_the_chosen_site_Å": 0.75, "from_the_other_charges'_forms_Å": {"+2": 1.5}, "film's_change": {"furthest_move": "O by 0.76 Å", "move_over_0.5_Å": "1 O", "bonds_broken": "2 Ga–O"}, "formation_energy_eV": {"HSE06, relaxed": 2.56}}}], "between_the_charges'_forms_in_r²SCAN_Å": {"+2 and +1": 1.5}, "levels_from_the_conduction_edge_eV": {"(+2/0)": {"r²SCAN": -2.21, "HSE06": -2.43, "DD-PBE0": -2.99, "HISS": -2.87, "HSE06, relaxed": -2.43}, "(+2/+1)": {"r²SCAN": -2.36, "HSE06": -2.29, "DD-PBE0": -2.81, "HISS": -2.66, "HSE06, relaxed": -2.31}, "(+1/0)": {"r²SCAN": -2.06, "HSE06": -2.57, "DD-PBE0": -3.16, "HISS": -3.09, "HSE06, relaxed": -2.56}}, "those_levels_over_the_valence_edge_eV": {"(+2/0)": {"r²SCAN": -0.05, "HSE06": 0.96, "DD-PBE0": 1.7, "HISS": 1.47, "HSE06, relaxed": 1.0}, "(+2/+1)": {"r²SCAN": -0.19, "HSE06": 1.1, "DD-PBE0": 1.88, "HISS": 1.68, "HSE06, relaxed": 1.12}, "(+1/0)": {"r²SCAN": 0.1, "HSE06": 0.81, "DD-PBE0": 1.53, "HISS": 1.26, "HSE06, relaxed": 0.87}}, "correlation_energy_U,_the_second_electron's_level_less_the_first's_eV": {"r²SCAN": 0.3, "HSE06": -0.28, "DD-PBE0": -0.35, "HISS": -0.42, "HSE06, relaxed": -0.25}, "notes": ["In r²SCAN the level (+2/0) is under the valence edge, so that charge's holes would rather be in the band.", "In r²SCAN the level (+2/+1) is under the valence edge, so that charge's holes would rather be in the band."], "note_on_the_runs": "A run of rough relaxations has up to four, with the time of all and the steps of the longest.", "run_times": ["rough r²SCAN relaxations of a search, in our DFT code, 26 runs (174 atoms): 63 to 1,263 s each on 4 vCPUs (AMD EPYC, Intel Xeon).", "relaxations with a learned potential, and not DFT (174 atoms): 6 s on one shared H100.", "r²SCAN relaxation and single point, in our DFT code, 3 runs (174 atoms): 255 to 979 s each on 8 vCPUs (AMD EPYC, Intel Xeon).", "single points in HSE06, DD-PBE0, HISS, with the search for lower states, in our DFT code, 3 runs (174 atoms): 40 to 116 s each on one H100.", "HSE06 relaxation and single point, in our DFT code, 4 runs (174 atoms): 22 to 51 s each on one H100.", "r²SCAN force constants by finite differences, in our DFT code, 2 runs (174 atoms): 200 to 980 s each on 8 vCPUs (AMD EPYC, Intel Xeon).", "single points in r²SCAN, HSE06, DD-PBE0, HISS, with the search for lower states, in our DFT code (174 atoms): 123 s on one H100.", "single points in HSE06, with the search for lower states, in our DFT code (174 atoms): 44 s on one H100."]}